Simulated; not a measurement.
{"formula": "Tc(HF2)F4", "space_group": "P-1", "property": "band gap", "method": {"name": "HSE06, without phonons or spin–orbit coupling", "program": "dft", "known_error": "In our one test on a magnet of a 4d or 5d metal HSE06's gap was about 2 eV wider than the measured one, and in 44 magnetic insulators of 3d metals it missed by 0.7 eV on average."}, "notes": ["Excitations within a partly filled d shell can absorb light far below this gap.", "Coordinates of k are in the reciprocal axes of the conventional cell.", "The remaining notes are on the crystal's structure and ground state.", "r²SCAN+rVV10 can choose the wrong magnetic order, or give one to a crystal that really has none."], "caution": "The crystal's structure or ground state is in some doubt; see the notes after the results.", "structure": {"cell": {"a": 4.945, "b": 4.903, "c": 5.052, "alpha": 91.2, "beta": 112.77, "gamma": 119.92}, "sites": [["Tc", "1a", 0, 0, 0], ["H", "1f", 0.5, 0, 0.5], ["F", "2i", 0.1206, 0.376, 0.2286], ["F", "2i", 0.1967, 0.2345, 0.774], ["F", "2i", 0.4536, 0.0658, 0.2782]], "relaxed_in": "r²SCAN+rVV10", "starting_structure": "a calculated one from the Alexandria database"}, "values": {"band_gap_eV": 2.51, "gap_type": "direct", "valence_top_at": "zone-boundary point k = (0, 0.5, 0)", "conduction_bottom_at": "zone-boundary point k = (0, 0.5, 0)", "least_direct_gap_eV": 2.51}, "ground_state": {"method": "r²SCAN+rVV10", "program": "dft", "energy_above_hull_meV_per_atom": 0, "band_gap_eV": 0.87, "magnetic_order": "ferromagnetic", "kind_of_order_is_decided_in_this_method": false}, "notes_on_the_results": {"notes": ["Both edges belong to the majority spin.", "The remaining notes are on the crystal's structure and ground state.", "The magnetic order is undecided, since the lowest states are too close to rank with confidence.", "The gap depends on the order: in r²SCAN+rVV10 and on the same k-points, another state, with opposed spins and no net moment, has a gap that is 0.14 eV wider."]}, "run_times": {"this_property": ["HSE06 single point with band energies (8 atoms, 80 k-points, bands at 4 k-points, spin-polarised): 10 s on 16 vCPUs (AMD EPYC)."]}}